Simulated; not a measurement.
{"formula": "Ac3OsBr3", "space_group": "P2_1/m", "property": "Mössbauer parameters", "of": {"nucleus": "189Os"}, "method": {"name": "r²SCAN+rVV10", "program": "dft", "known_error": "These runs use's own PAW data, which differ from the ground state's."}, "notes": ["The parameters are for atoms at rest. Velocities are for the γ ray of 36.2 keV. The coupling is eQVzz, for the ground level's tabulated quadrupole moment Q of +860 mb (Stone, IAEA, INDC(NDS)-0833, 2021).", "The isomer shift is against a source of ¹⁸⁹Ir, from the density at the nucleus by a straight line that is fitted to the measured shifts of 5 sites. So few sites, none of them in an alloy, make the known error itself unsure, and three of them are complex ions, which we calculated in salts of our own choice. We haven't compared this nucleus's calculated couplings with measured ones.", "Spin–orbit coupling is left out, which can move the gradients at and beside Os. In our tests it moved some heavy elements' by next to nothing, and Bi's in Bi₂Se₃ by over half."], "caution": "The crystal's structure or ground state is in some doubt; see the notes after the results.", "values": {"sites": {"Os": {"isomer_shift_mm_per_s": -2.78, "quadrupole_coupling_mm_per_s": 10.44, "Vzz_1e21_V_per_m2": 14.7, "asymmetry": 0.74, "Vzz_axis": "towards a neighbouring Ac"}}}, "structure": {"cell": {"a": 9.295, "b": 4.439, "c": 12.544, "beta": 96.89}, "sites": [["Ac", "2e", 0.0936, 0.25, 0.3912], ["Ac", "2e", 0.1412, 0.25, 0.8525], ["Ac", "2e", 0.6612, 0.25, 0.3681], ["Os", "2e", 0.1262, 0.25, 0.6321], ["Br", "2e", 0.1039, 0.25, 0.1184], ["Br", "2e", 0.6165, 0.25, 0.6262], ["Br", "2e", 0.6176, 0.25, 0.1097]], "relaxed_in": "r²SCAN+rVV10", "starting_structure": "a calculated one from the Alexandria database"}, "ground_state": {"method": "r²SCAN+rVV10", "program": "dft", "energy_above_hull_meV_per_atom": 7, "magnetic_order": "none"}, "notes_on_the_results": {"notes": ["By Löwdin's projections in the DFT code, Os's d orbitals hold 7.20 electrons, and dxy + dx²−y² − (dxz + dyz)/2 − dz² is +0.07, with z along the axis of Vzz. These counts move charge from anions to cations, so they compare only between sites with like neighbours, and to about 0.03 electron. A positive imbalance makes Vzz more positive, but uneven p orbitals, which aren't counted, often outweigh it.", "The remaining notes are on the crystal's structure and ground state.", "Another structure of this formula, one built by analogy with a form of Pr₃OsBr₃, in space group I4_132, lies 5 meV per atom below the crystal.", "The ground state's bands, in r²SCAN+rVV10, touch or overlap only slightly, and that functional can close a real gap."]}, "run_times": {"this_property": ["r²SCAN+rVV10 single point with electric field gradients (14 atoms, 378 k-points): 28 s on 16 vCPUs (Intel Xeon).", "r²SCAN+rVV10 single point with electric field gradients on a coarser k-mesh as a check (14 atoms, 168 k-points): 98 s on 4 vCPUs (Intel Xeon).", "r²SCAN+rVV10 single point (14 atoms, 84 k-points): 53 s on 16 vCPUs (Intel Xeon).", "Together these used 28 vCPU-minutes."]}}